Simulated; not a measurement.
{"formula": "BaCaLa2Ir", "space_group": "P4/mmm", "property": "Mössbauer parameters", "of": {"nucleus": "193Ir"}, "method": {"name": "r²SCAN", "program": "dft", "known_error": "These runs use's own PAW data, which differ from the ground state's."}, "notes": ["Spin–orbit coupling is left out, which can move the gradients at and beside Ir. In our tests it moved some heavy elements' by next to nothing, and Bi's in Bi₂Se₃ by over half."], "values": {"sites": {"Ir": {"isomer_shift_mm_per_s": 3.44, "quadrupole_splitting_mm_per_s": -5.76, "Vzz_1e21_V_per_m2": -37.3, "asymmetry": 0, "Vzz_axis": "along c (towards a neighbouring Ca)"}}}, "structure": {"cell": {"a": 5.672, "c": 6.002}, "sites": [["Ba", "1a", 0, 0, 0], ["Ca", "1c", 0.5, 0.5, 0], ["La", "2e", 0, 0.5, 0.5], ["Ir", "1d", 0.5, 0.5, 0.5]], "relaxed_in": "r²SCAN", "starting_structure": "a calculated one from the Alexandria database"}, "ground_state": {"method": "r²SCAN", "program": "dft", "energy_above_hull_meV_per_atom": null, "magnetic_order": null}, "notes_on_the_results": {"notes": ["The parameters are for atoms at rest. Velocities are for the γ ray of 73 keV. The splitting has the sign of eQVzz, for the ground level's tabulated quadrupole moment Q of +751 mb (Stone, IAEA, INDC(NDS)-0833, 2021).", "By Löwdin's projections in the DFT code, Ir's d orbitals hold 8.12 electrons, and dxy + dx²−y² − (dxz + dyz)/2 − dz² is −0.13, with z along the axis of Vzz. These counts move charge from anions to cations, so they compare only between sites with like neighbours, and to about 0.03 electron. A positive imbalance makes Vzz more positive, but uneven p orbitals, which aren't counted, often outweigh it.", "The isomer shift is against Ir metal, from the density at the nucleus by a straight line that is fitted to the measured shifts of 7 sites. So few sites make the known error itself unsure, and five of them are complex ions, which we calculated in salts of our own choice.", "The remaining notes are on the crystal's structure and ground state.", "We don't give the energy above the hull, which is in doubt."]}, "run_times": {"this_property": ["r²SCAN single point with electric field gradients (5 atoms, 2,000 k-points): 41 s on 4 vCPUs (Intel Xeon).", "r²SCAN single point with electric field gradients on a coarser k-mesh as a check (5 atoms, 972 k-points): 37 s on 4 vCPUs (Intel Xeon).", "r²SCAN single point (5 atoms, 432 k-points): 14 s on 4 vCPUs (AMD EPYC).", "Together these used 6.1 vCPU-minutes."]}}